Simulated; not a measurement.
{"property": "capture of carriers at a defect's level", "host": "β-Si₃N₄", "formula": "Si3N4", "space_group": "P6_3/m", "defect": "C on a site of N next to Mg on a site of Si", "symbol": "C_N–Mg_Si", "level": "(0/-1)", "lies_on": "site 1 of N's 2 kinds (3 Si at a mean 1.73 Å in the crystal)", "series": ["Capture at the levels of C_N–Mg_Si in β-Si₃N₄", "Capture at the (0/-1) level of C_N in β-Si₃N₄, alone and with a neighbouring defect", "Capture at the (0/-1) level of Mg_Si in β-Si₃N₄, alone and with a neighbouring defect"], "method": "Every value is calculated by DFT, and not measured, in our plane-wave PAW DFT code. Each is under its method's name: the screened hybrid HSE06; DD-r²SCAN, which is r²SCAN with a share of 1/ε∞ = 0.248 of unscreened exact exchange; the middle-range hybrid HISS; or plain r²SCAN, whose gap is too narrow. The cell has 168 sites, on r²SCAN's lattice, with one mean-value k-point and smooth cutoffs centred on 480 eV (HSE06 and HISS) and 510 eV (DD-r²SCAN and r²SCAN). Each charge's start came from a search of many sites, shapes and spins in r²SCAN and HSE06, on an earlier build. HSE06 relaxed those starts. To find two states that a downhill path joins, one charge's structure is then given the other charge and relaxed. Each method relaxed both states at those spins, and followed each along the line through the minima, with closed shells kept unpolarised. Lower electronic states were searched for at both minima's structures, and not at the other points. The points take a looser SCF tolerance than the default, which moved a test's energy by under 0.2 meV. Where the carrier leaves its orbital on the defect, the difference of the two curves is extended as a straight line. Levels have Kumagai and Oba's correction (Phys. Rev. B 89, 195205), and count from that method's own band edges. The ions beyond the cell are added, as a second vibration that a point charge displaces, to the relaxation energies, Huang–Rhys factors, light, barriers and cross-sections. Cross-sections follow Alkauskas, Yan and Van de Walle (Phys. Rev. B 90, 075202), on each method's anharmonic curves. All take HSE06's electron–phonon coupling with the bands within 26 meV of the edge, uncorrected for the cell's charge, and a point charge's Sommerfeld factor at HSE06's harmonic mean mass. That analysis is by our own code. There is no spin–orbit coupling, dispersion term, vibrational entropy or narrowing of the gap by vibrations.", "lab_check": {"result": "This kind missed most of the marks that were set before it was compared with measurements. Only its levels passed. The figures are HSE06's, mostly for Si, Ge and GaN, and no gate oxide or silicon nitride was checked.", "levels": "Passed in HSE06 and DD-r²SCAN, and missed in the other two. 55 of 57 were found, and missed by 0.13 eV on average (10% of the gap), and by up to 0.67. DD-r²SCAN's missed by 0.13, HISS's by 0.18 and r²SCAN's by 0.28. Differences within a host missed by 0.14 eV, which is 90% of their mean size, though those over 0.2 eV had the right sign in 93% of pairs. The only three in oxides (Ga₂O₃ and ZnO) were all about 0.4 eV too shallow (34 to 71% of their depth). HSE06's gaps of GaN and AlN are 8% too narrow, and the other hybrids' 5 to 16% too wide. Oxides' gaps may be further off.", "relaxation_energies": "Missed. 20 were too large by 0.17 eV on average (53% of the measured mean), as an offset and not a factor, and the other hybrids' were larger still. In GaN about 0.07 eV of that comes from how the measured ones are defined. Changes within a host were good to 28%, and those over 0.1 eV had the right sign in 96% of pairs. Ten phonon energies were 37% too low, largely as they leave out the ions beyond the cell.", "light": "Missed. All 16 energies were too low, by 0.45 eV on average (17%; DD-r²SCAN's missed by 12% and HISS's by 11%) and by up to 1.3 in ZnO, though changes over 0.2 eV within a host all had the right sign. Ten widths in GaN were within 11% on average, but their order was unreliable.", "cross_sections": "Missed badly. 30 of 44 got a value. The 16 that release under three times their relaxation energy were off by a median factor of 10, and by up to 10⁵. The other 14 were off by a median factor of about 6,000, and by up to 10¹⁰ or more, nearly all too low, as were all 7 at attractive centres.", "barriers": "Missed. The cross-sections' own had a value for only 11, which missed by 0.02 eV on average, or as much as their size. Of the 16 classical barriers on the curves, 8 were under 0.1 eV, and the rest were 0.12 to 2.3 eV. So a high barrier or a small cross-section here doesn't show that the real capture is slow."}, "known_error": "A random sample, of 69 levels of 25 defects, was repeated in HSE06 in a cell about twice as large, at one k-point. In gaps over 2 eV the levels moved by 0.3% of the gap on average, the relaxation energies by 1.5% of their mean and the barriers by 5% of theirs. In narrower gaps those were 1.3%, 7% and 27%, the last mostly in a few cases. Cross-sections typically moved under twofold, but at worst by over 10⁵ (in Ge). By the later, fuller set of those repeats, about one in nine distances between the minima, and one in seven Huang–Rhys factors, moved by 10% or more. Searching 26 crossings in all coordinates changed their barriers by about 20% of their mean, and lowered 5 by over 0.1 eV. In a small cell, VASP's HSE06 repeated 172 sums of the two relaxation energies to 0.3% of their mean in the wider gaps, and to 0.5% in the narrower. In one more it ended in another electronic state, and was 55% higher. A barrier that rests on an extended curve is rough. Searching 61 defects again, with three times the random moves, found a lower state at 7 of their 183 stable charges (4%).", "definitions": "Q is the mass-weighted distance along the straight line from the higher charge's minimum (x = 0) to the lower's (x = 1). A charge's relaxation energy is its energy at the other's structure above its own minimum. Its phonon energy is from the cell's curvature along Q about that minimum, and its Huang–Rhys factor counts the phonons in its relaxation. A barrier on the curves is the least classical energy at which the two states meet, with the carrier at its band's edge. Tunnelling or a crossing off the line can make a real activation energy far lower, and a repulsive centre's field adds to it. Marcus's is (released − λ)²/4λ, for the mean relaxation energy λ, where the two are within twofold. A capture is inverted if it releases more than the final charge's relaxation energy. Light's energies are vertical ones, between the level and that band's edge. They're given where they lie in the gap and both charges keep the carrier on the defect, and don't show that it glows. A width is at half height, for a Gaussian. It takes one vibration along the line for all those in the cell, and so is narrower than they would give wherever soft and stiff ones both take part. A cross-section is for direct capture by many phonons alone, into one final structure, and is the coefficient over √(3kT/m), with the density-of-states mass. It leaves out capture through excited or hydrogen-like states, other vibrations, Auger capture and light, so a real one can be far larger. The carrier is taken to be in its band, though many oxides trap holes by themselves. A host's atom between the sites, with an empty site beside it, has sometimes just swung aside by about 1 Å, with its bonds whole. A small v is a vacancy.", "band_gap_eV": {"HSE06": 5.77, "DD-r²SCAN": 6.95, "HISS": 6.62, "r²SCAN": 4.99}, "level_above_valence_band_eV": {"HSE06": 1.59, "DD-r²SCAN": 2.21, "HISS": 2.12, "r²SCAN": 1.06}, "distance_between_the_minima_u½Å": {"HSE06": 1.14, "DD-r²SCAN": 1.16, "HISS": 1.18, "r²SCAN": 1.1}, "longest_move_of_an_atom_Å": {"HSE06": 0.09, "DD-r²SCAN": 0.1, "HISS": 0.12, "r²SCAN": 0.1}, "part_of_each_relaxation_energy_from_ions_beyond_the_cell_eV": 0.21, "states": [{"charge": 0, "net_spin_μB": 1, "structure_in_HSE06": "One Mg lies on a 4-fold site of Si, with 3 N at 1.90 to 1.92 Å and 1 C at 2.27 Å. One C lies 0.87 Å from a 3-fold site of N, with 1 N at 1.53 Å, 2 Si at 1.91 Å and 1 Mg at 2.27 Å. Those two atoms are 2.27 Å apart.", "relaxation_energy_eV": {"HSE06": 0.84, "DD-r²SCAN": 0.93, "HISS": 0.96, "r²SCAN": 0.76}, "phonon_energy_meV": {"HSE06": 65, "DD-r²SCAN": 67, "HISS": 67, "r²SCAN": 64}, "Huang_Rhys_factor": {"HSE06": 11.0, "DD-r²SCAN": 12.0, "HISS": 13.0, "r²SCAN": 10.0}}, {"charge": -1, "net_spin_μB": 0, "structure_in_HSE06": "One Mg lies on a 4-fold site of Si, with 3 N at 1.93 to 1.94 Å and 1 C at 2.11 Å. One C lies 0.78 Å from a 3-fold site of N, with 1 N at 1.63 Å, 2 Si at 1.82 to 1.84 Å and 1 Mg at 2.11 Å. Those two atoms are 2.11 Å apart.", "relaxation_energy_eV": {"HSE06": 0.9, "DD-r²SCAN": 0.97, "HISS": 1.0, "r²SCAN": 0.86}, "phonon_energy_meV": {"HSE06": 69, "DD-r²SCAN": 71, "HISS": 71, "r²SCAN": 69}, "Huang_Rhys_factor": {"HSE06": 12.0, "DD-r²SCAN": 12.0, "HISS": 13.0, "r²SCAN": 11.0}}], "electron_capture": {"reaction": "C_N–Mg_Si(0) + e⁻ → C_N–Mg_Si(-1)", "centre": "neutral", "energy_released_eV": {"HSE06": 4.18, "DD-r²SCAN": 4.74, "HISS": 4.51, "r²SCAN": 3.93}, "barrier_on_the_curves_eV": {"HSE06": "over 2.5", "DD-r²SCAN": "over 2.5", "HISS": "over 2.5", "r²SCAN": "over 2.5"}, "Marcus's_barrier_eV": {"HSE06": "over 2.5", "DD-r²SCAN": "over 2.5", "HISS": "over 2.5", "r²SCAN": "over 2.5"}, "emitted_light_eV": {"HSE06": 3.28, "DD-r²SCAN": 3.77, "HISS": 3.51, "r²SCAN": 3.07}, "its_width_at_0_K_eV": {"HSE06": 0.63, "DD-r²SCAN": 0.66, "HISS": 0.67, "r²SCAN": 0.63}, "absorbed_light_that_frees_the_carrier_eV": {"HSE06": 5.02, "DD-r²SCAN": 5.67, "HISS": 5.47, "r²SCAN": 4.69}, "doubts_on_the_cross_section": "In HSE06 the capture releases over three times its relaxation energy, where one vibration gives far too little, and other routes usually take over.", "direct_multiphonon_cross_section_at_300_K_cm²": {"HSE06": "under 1e-24", "DD-r²SCAN": "under 1e-24", "HISS": "under 1e-24", "r²SCAN": "under 1e-24"}, "in_HSE06": {"coupling_eV_per_u½Å": 0.0049, "coupling_taken_at": "C_N–Mg_Si(-1)", "Sommerfeld_factor_at_300_K": 1.0}}, "hole_capture": {"reaction": "C_N–Mg_Si(-1) + h⁺ → C_N–Mg_Si(0)", "centre": "attractive", "energy_released_eV": {"HSE06": 1.59, "DD-r²SCAN": 2.21, "HISS": 2.12, "r²SCAN": 1.06}, "barrier_rests_on_an_extended_curve_in": "HSE06, DD-r²SCAN, HISS and r²SCAN", "barrier_on_the_curves_eV": {"r²SCAN": 0.04}, "Marcus's_barrier_eV": {"HSE06": 0.15, "DD-r²SCAN": 0.42, "HISS": 0.33, "r²SCAN": 0.02}, "emitted_light_eV": {"HSE06": 0.74, "DD-r²SCAN": 1.28, "HISS": 1.16, "r²SCAN": 0.3}, "its_width_at_0_K_eV": {"DD-r²SCAN": 0.63, "HISS": 0.65}, "absorbed_light_that_frees_the_carrier_eV": {"HSE06": 2.49, "DD-r²SCAN": 3.18, "HISS": 3.12, "r²SCAN": 1.92}, "doubts_on_the_cross_section": "An attractive centre often captures much faster through its hydrogen-like states.", "direct_multiphonon_cross_section_at_300_K_cm²": {"HSE06": 3.4e-15, "DD-r²SCAN": 3.8e-17, "HISS": 1.7e-16, "r²SCAN": 3.2e-14}, "its_range_among_the_hybrids_in_decades": 2.0, "in_HSE06": {"coupling_eV_per_u½Å": 0.032, "coupling_taken_at": "C_N–Mg_Si(0)", "Sommerfeld_factor_at_300_K": 21.0, "coefficient_at_300_K_cm³_per_s": 3.9e-08, "cross_section_cm²": {"150 K": 5.7e-15, "450 K": 3e-15}, "its_activation_energy_near_300_K_eV": -0.01}}, "agreement_between_methods": {"the_level_lies": {"in the gap's lower half": "HSE06, DD-r²SCAN, HISS and r²SCAN"}, "the_lower_barrier_on_the_curves_is": {"the hole's": "HSE06, DD-r²SCAN, HISS and r²SCAN"}, "the_electron's_capture_is": {"inverted": "HSE06, DD-r²SCAN, HISS and r²SCAN"}, "the_hole's_capture_is": {"inverted": "HSE06, DD-r²SCAN, HISS and r²SCAN"}, "range_of_λ_among_the_hybrids_as_percent_of_its_mean": 11}, "atoms_in_HSE06": {"orbital_that_takes_the_carrier": "By Löwdin's projections at x = 0.5 and one k-point, which can make like atoms differ, it has 64% on C1 (mostly p) and 6% on N5 (mostly p), and 1% on the half of the atoms that is furthest from the defect.", "bonds_and_near_distances_that_change_most_Å_from_0_to_-1": ["Mg1–C1 2.274 → 2.109", "N1–C1 1.530 → 1.634", "Si1–C1 1.906 → 1.823", "Si2–C1 1.914 → 1.835", "Si3–N1 1.993 → 1.925", "Si2–N6 1.712 → 1.746"], "columns": "atom | place at x = 0, in Å from the defect's middle | move to x = 1, in Å | moments at x = 0 and 1, in μB | Bader charges likewise", "nearest_atoms": ["Mg1 | -0.16 -1.03 -0.44 | 0.03 0.08 0.03 | 0.06 0.00 | 1.69 1.68", "C1 | 0.16 1.03 0.44 | 0.00 -0.05 -0.07 | 0.55 0.00 | -1.25 -1.81", "N1 | 0.15 0.88 1.96 | -0.02 -0.03 0.03 | 0.05 0.00 | -1.91 -1.98", "N2 | -1.05 -1.43 -2.07 | 0.02 -0.01 0.02 | 0.00 0.00 | -2.39 -2.39", "Si1 | 1.85 1.52 -0.29 | -0.07 0.01 0.01 | 0.04 0.00 | 3.12 3.11", "Si2 | -1.38 1.89 -0.30 | 0.08 -0.01 0.02 | 0.04 0.00 | 3.12 3.11", "N3 | -1.04 -1.47 1.21 | 0.01 -0.06 0.01 | 0.02 0.00 | -2.37 -2.38", "N4 | 1.66 -1.62 -0.40 | -0.01 -0.07 -0.01 | 0.03 0.00 | -2.37 -2.38", "N5 | 1.59 3.23 -0.39 | 0.05 0.04 -0.02 | 0.05 0.00 | -2.37 -2.40", "Si3 | -0.10 -1.03 2.46 | 0.00 0.03 -0.01 | 0.03 0.00 | 3.15 3.15", "N6 | -2.69 0.79 -0.39 | 0.01 0.02 0.00 | 0.00 0.00 | -2.40 -2.40"]}, "curves_in_HSE06": {"columns": "x | Q in u½Å | the cell's energy in eV above its own minimum, of C_N–Mg_Si(0) | of C_N–Mg_Si(-1). Brackets mark a point that the curve leaves out, as one charge's electrons are changing their state there or before it, and a dash one that wasn't obtained.", "points": ["-2.03 | -2.30 | 2.597 | 5.699", "-1.48 | -1.68 | 1.398 | 3.945", "-0.97 | -1.10 | 0.598 | 2.547", "-0.47 | -0.53 | 0.140 | 1.453", "0.00 | 0.00 | 0.000 | 0.693", "0.25 | 0.28 | 0.040 | 0.395", "0.50 | 0.57 | 0.161 | 0.178", "0.75 | 0.85 | 0.361 | 0.045", "1.00 | 1.14 | 0.638 | 0.000", "1.44 | 1.64 | (1.284) | 0.146", "1.89 | 2.15 | (1.867) | 0.609", "2.34 | 2.66 | – | 1.410", "2.80 | 3.18 | – | 2.611"]}, "host_crystal": {"primitive_cell_Å": ["0.0000 0.0000 -2.9061", "3.8027 -6.5865 0.0000", "-7.6055 0.0000 0.0000"], "supercell_matrix": [[0, 2, 1], [0, 1, -1], [-4, -1, 0]], "nearest_image_Å": 13.2, "means_over_directions_in_r²SCAN": {"optical_permittivity": 4.02, "static_permittivity": 7.75, "mean_longitudinal_optical_phonon_meV": 130}, "masses_of_one_band_and_valley_in_HSE06": {"electron": {"density_of_states": 0.71, "harmonic_mean": 0.47}, "hole": {"density_of_states": 1.0, "harmonic_mean": 0.96}}}, "run_times": ["HSE06 relaxation and search for lower electronic states in our DFT code, 3 runs (168 atoms): 19 to 24 s each on one H100.", "HSE06 in our DFT code: both charges' relaxations, the points of both curves, and the searches for lower electronic states (168 atoms): 158 s on one H100.", "HSE06 relaxation of the perfect supercell, and band edges in the primitive cell, in our DFT code (168 atoms): 27 s on one H200.", "HSE06 electron–phonon couplings with the band edges in our DFT code (168 atoms): 108 s on one H100.", "DD-r²SCAN in our DFT code: both charges' relaxations, the points of both curves, and the searches for lower electronic states (168 atoms): 155 s on one H100.", "DD-r²SCAN relaxation of the perfect supercell, and band edges in the primitive cell, in our DFT code (168 atoms): 17 s on one H200.", "HISS in our DFT code: both charges' relaxations, the points of both curves, and the searches for lower electronic states (168 atoms): 297 s on one H100.", "HISS relaxation of the perfect supercell, and band edges in the primitive cell, in our DFT code (168 atoms): 37 s on one H200.", "r²SCAN in our DFT code: both charges' relaxations, the points of both curves, and the searches for lower electronic states (168 atoms): 534 s on 32 vCPUs (AMD EPYC 9755).", "r²SCAN relaxation of the perfect supercell, and band edges in the primitive cell, in our DFT code (168 atoms): 12 s on 32 vCPUs (AMD EPYC)."]}